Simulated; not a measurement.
{"material": "amorphous Dy₀.₇La₀.₃O₁.₅ on 4H-SiC", "family": "amorphous insulators on GaN and silicon carbide", "design": {"channel": "4H-SiC", "host": "Dy", "guest": "La", "share": 0.3, "nitrogen": 0}, "what": "one periodic stack of partly crystallised Dy₀.₇La₀.₃O₁.₅ and 4H-SiC(0001), with two interfaces", "formula": "Dy25La11C120H24O66Si120", "method": "Quenched from the melt with the learned potential PET-MAD, and partly relaxed in r²SCAN (our DFT code) with the channel's inner planes held. The barriers use this stack's line-up, HSE06 edges for the channel, and dielectric-dependent PBE0 edges for the vibrating glass. The channel is two mirrored halves, whose backs are capped with hydrogen and face each other across a gap.", "check_against_measurements": {"summary": "Barriers for holes were compared with 18 photoemission values from three groups, mostly of simple oxides on GaN. A change of insulator within one group's values was 0.63 eV off, against 1.03 eV for predicting no change, but among the metal oxides alone it was hardly better than predicting no change. Barriers for electrons failed the same check (1.6 eV off, no better than no change), and oxynitrides, the interface's own dipole and the other properties are unchecked.", "properties": {"barrier for holes": {"bar": "missed, with an error in a change of 0.63 eV, where 0.5 was allowed and predicting no change gives 1.03", "least_change_taken_as_resolved": "0.65 eV"}}, "failed": {"barrier for electrons": "an error in a change of 1.63 eV, against a bar of 0.50 and 1.60 for predicting no change"}}, "known_limit": "Against 12 measured cases on GaN and SiC, ten of this method's conduction edges were within about 0.8 eV, as often high as low. MgO's was about 3 eV too low, and that of an oxide of Al and Ti 1.5 eV too high. So a change in the barrier for electrons between insulators was no better than predicting none. Where our DFT code holds a lanthanide's 4f shell in the core, it uses pslibrary's PAW files with an added f projector. That projector was set by agreement with VASP, so a repeat in VASP isn't wholly independent.", "caveats": ["The learned potential treated Dy as Y. DFT has Dy with its 4f shell in the core, so the edges leave out any 4f levels.", "By our own rule, a cell is partly crystallised if its cations' strongest Bragg peak is over half a perfect crystal's. Glassy ones have 0.15 to 0.4 of it, and some lie between.", "The hybrid's gaps of these glasses can miss those of real films by about 2 eV either way. Silica's is 9.9 eV against a measured 8.9 (Afanas'ev and Stesmans, 2000), and MgO's barriers on GaN are 2.3 eV for holes and 0.1 for electrons, against a measured 1.2 and 2.8 (Supardan and colleagues, 2019)."], "caution": "Some of these results are doubtful; see the notes after them.", "quench_ps": 13.8, "partly_crystallised": true, "strongest_bragg_peak_of_the_cations": 0.55, "barriers_ev": {"electrons": -0.2, "holes": 2.533}, "r2scan_gap_at_one_k_point_ev": 1.967, "largest_force_left_ev_angstrom": 0.429, "structure_from_learned_potential": {"lattice_angstrom": [[9.228, 5.328, 0.0], [-9.228, 5.328, 0.0], [0.0, 0.0, 45.716]], "sites_fractional": [["Si", 0.0022, 0.5009, 0.6005], ["Si", 0.1649, 0.8349, 0.5988], ["Si", 0.9996, 0.0032, 0.5989], ["Si", 0.1648, 0.3296, 0.5993], ["Si", 0.3319, 0.6667, 0.5999], ["Si", 0.3307, 0.1642, 0.5999], ["Si", 0.4981, 0.5044, 0.5997], ["Si", 0.6682, 0.8408, 0.6007], ["Si", 0.4956, 0.9979, 0.5977], ["Si", 0.6644, 0.3392, 0.6001], ["Si", 0.8305, 0.6737, 0.6004], ["Si", 0.8288, 0.1706, 0.5987], ["C", 0.1661, 0.6674, 0.586], ["C", 0.3311, 0.0002, 0.5849], ["C", 0.1669, 0.1664, 0.5852], ["C", 0.3301, 0.4998, 0.586], ["C", 0.499, 0.8326, 0.5858], ["C", 0.4972, 0.3354, 0.5865], ["C", 0.6647, 0.6712, 0.5862], ["C", 0.8329, 0.0046, 0.5858], ["C", 0.6622, 0.1699, 0.5856], ["C", 0.8343, 0.5044, 0.5873], ["C", 0.9981, 0.8353, 0.5857], ["C", 0.9992, 0.3342, 0.5859], ["Si", 0.1665, 0.6665, 0.5446], ["Si", 0.3328, 0.0002, 0.544], ["Si", 0.1669, 0.1666, 0.5442], ["Si", 0.3328, 0.5, 0.5446], ["Si", 0.4998, 0.8326, 0.5444], ["Si", 0.4994, 0.3336, 0.5448], ["Si", 0.6664, 0.6676, 0.5447], ["Si", 0.8331, 0.0005, 0.5445], ["Si", 0.6658, 0.1675, 0.5443], ["Si", 0.8336, 0.5009, 0.5451], ["Si", 0.9994, 0.8334, 0.5444], ["Si", 1.0, 0.3336, 0.5445], ["C", 0.1667, 0.5, 0.5307], ["C", 0.3333, 0.8333, 0.5307], ["C", 0.1667, 1.0, 0.5307], ["C", 0.3333, 0.3333, 0.5307], ["C", 0.5, 0.6667, 0.5307], ["C", 0.5, 0.1667, 0.5307], ["C", 0.6667, 0.5, 0.5307], ["C", 0.8333, 0.8333, 0.5307], ["C", 0.6667, 1.0, 0.5307], ["C", 0.8333, 0.3333, 0.5307], ["C", 0.0, 0.6667, 0.5307], ["C", 0.0, 0.1667, 0.5307], ["Si", 0.1667, 0.5, 0.4893], ["Si", 0.3333, 0.8333, 0.4893], ["Si", 0.1667, 1.0, 0.4893], ["Si", 0.3333, 0.3333, 0.4893], ["Si", 0.5, 0.6667, 0.4893], ["Si", 0.5, 0.1667, 0.4893], ["Si", 0.6667, 0.5, 0.4893], ["Si", 0.8333, 0.8333, 0.4893], ["Si", 0.6667, 1.0, 0.4893], ["Si", 0.8333, 0.3333, 0.4893], ["Si", 0.0, 0.6667, 0.4893], ["Si", 0.0, 0.1667, 0.4893], ["C", 0.1667, 0.6667, 0.4755], ["C", 0.3333, 0.0, 0.4755], ["C", 0.1667, 0.1667, 0.4755], ["C", 0.3333, 0.5, 0.4755], ["C", 0.5, 0.8333, 0.4755], ["C", 0.5, 0.3333, 0.4755], ["C", 0.6667, 0.6667, 0.4755], ["C", 0.8333, 0.0, 0.4755], ["C", 0.6667, 0.1667, 0.4755], ["C", 0.8333, 0.5, 0.4755], ["C", 0.0, 0.8333, 0.4755], ["C", 0.0, 0.3333, 0.4755], ["Si", 0.1667, 0.6667, 0.4342], ["Si", 0.3333, 0.0, 0.4342], ["Si", 0.1667, 0.1667, 0.4342], ["Si", 0.3333, 0.5, 0.4342], ["Si", 0.5, 0.8333, 0.4342], ["Si", 0.5, 0.3333, 0.4342], ["Si", 0.6667, 0.6667, 0.4342], ["Si", 0.8333, 0.0, 0.4342], ["Si", 0.6667, 0.1667, 0.4342], ["Si", 0.8333, 0.5, 0.4342], ["Si", 0.0, 0.8333, 0.4342], ["Si", 0.0, 0.3333, 0.4342], ["C", 1.0, 0.5, 0.4206], ["C", 0.1667, 0.8333, 0.4206], ["C", 0.0, 0.0, 0.4206], ["C", 0.1667, 0.3333, 0.4206], ["C", 0.3333, 0.6667, 0.4206], ["C", 0.3333, 0.1667, 0.4206], ["C", 0.5, 0.5, 0.4206], ["C", 0.6667, 0.8333, 0.4206], ["C", 0.5, 1.0, 0.4206], ["C", 0.6667, 0.3333, 0.4206], ["C", 0.8333, 0.6667, 0.4206], ["C", 0.8333, 0.1667, 0.4206], ["Si", 1.0, 0.5, 0.3791], ["Si", 0.1667, 0.8333, 0.3791], ["Si", 0.0, 0.0, 0.3791], ["Si", 0.1667, 0.3333, 0.3791], ["Si", 0.3333, 0.6667, 0.3791], ["Si", 0.3333, 0.1667, 0.3791], ["Si", 0.5, 0.5, 0.3791], ["Si", 0.6667, 0.8333, 0.3791], ["Si", 0.5, 1.0, 0.3791], ["Si", 0.6667, 0.3333, 0.3791], ["Si", 0.8333, 0.6667, 0.3791], ["Si", 0.8333, 0.1667, 0.3791], ["C", 0.1667, 0.6667, 0.3653], ["C", 0.3333, 0.0, 0.3653], ["C", 0.1667, 0.1667, 0.3653], ["C", 0.3333, 0.5, 0.3653], ["C", 0.5, 0.8333, 0.3653], ["C", 0.5, 0.3333, 0.3653], ["C", 0.6667, 0.6667, 0.3653], ["C", 0.8333, 0.0, 0.3653], ["C", 0.6667, 0.1667, 0.3653], ["C", 0.8333, 0.5, 0.3653], ["C", 0.0, 0.8333, 0.3653], ["C", 0.0, 0.3333, 0.3653], ["H", 0.1667, 0.6667, 0.3419], ["H", 0.3333, 0.0, 0.3419], ["H", 0.1667, 0.1667, 0.3419], ["H", 0.3333, 0.5, 0.3419], ["H", 0.5, 0.8333, 0.3419], ["H", 0.5, 0.3333, 0.3419], ["H", 0.6667, 0.6667, 0.3419], ["H", 0.8333, 0.0, 0.3419], ["H", 0.6667, 0.1667, 0.3419], ["H", 0.8333, 0.5, 0.3419], ["H", 0.0, 0.8333, 0.3419], ["H", 0.0, 0.3333, 0.3419], ["Si", 0.0048, 0.5089, 0.0004], ["Si", 0.1714, 0.8397, 0.9998], ["Si", 0.999, 0.9988, 0.9986], ["Si", 0.1695, 0.3425, 0.9993], ["Si", 0.3368, 0.6742, 0.999], ["Si", 0.3344, 0.1679, 0.9994], ["Si", 0.5038, 0.4969, 0.9994], ["Si", 0.6652, 0.8292, 0.9998], ["Si", 0.5055, 0.0063, 0.0003], ["Si", 0.6741, 0.334, 0.0004], ["Si", 0.8327, 0.6647, 0.9994], ["Si", 0.834, 0.1663, 0.9999], ["C", 0.1718, 0.6729, 0.0137], ["C", 0.3363, 0.004, 0.0139], ["C", 0.166, 0.1694, 0.0121], ["C", 0.3385, 0.5055, 0.0126], ["C", 0.5028, 0.8364, 0.0135], ["C", 0.5029, 0.3319, 0.0133], ["C", 0.6667, 0.6647, 0.0136], ["C", 0.8334, 0.9982, 0.0128], ["C", 0.6713, 0.1685, 0.0146], ["C", 0.836, 0.5024, 0.0143], ["C", 0.0011, 0.8347, 0.0129], ["C", 0.0009, 0.3368, 0.0131], ["Si", 0.1678, 0.6679, 0.055], ["Si", 0.3338, 0.0008, 0.055], ["Si", 0.1662, 0.1669, 0.0544], ["Si", 0.3344, 0.5013, 0.0546], ["Si", 0.5003, 0.8336, 0.0549], ["Si", 0.5005, 0.333, 0.0549], ["Si", 0.6664, 0.6661, 0.0549], ["Si", 0.8333, 0.9995, 0.0547], ["Si", 0.6675, 0.167, 0.0554], ["Si", 0.8337, 0.5004, 0.0552], ["Si", 0.0001, 0.8337, 0.0546], ["Si", 0.9999, 0.3339, 0.0548], ["C", 0.1667, 0.5, 0.0687], ["C", 0.3333, 0.8333, 0.0687], ["C", 0.1667, 1.0, 0.0687], ["C", 0.3333, 0.3333, 0.0687], ["C", 0.5, 0.6667, 0.0687], ["C", 0.5, 0.1667, 0.0687], ["C", 0.6667, 0.5, 0.0687], ["C", 0.8333, 0.8333, 0.0687], ["C", 0.6667, 1.0, 0.0687], ["C", 0.8333, 0.3333, 0.0687], ["C", 0.0, 0.6667, 0.0687], ["C", 0.0, 0.1667, 0.0687], ["Si", 0.1667, 0.5, 0.1102], ["Si", 0.3333, 0.8333, 0.1102], ["Si", 0.1667, 1.0, 0.1102], ["Si", 0.3333, 0.3333, 0.1102], ["Si", 0.5, 0.6667, 0.1102], ["Si", 0.5, 0.1667, 0.1102], ["Si", 0.6667, 0.5, 0.1102], ["Si", 0.8333, 0.8333, 0.1102], ["Si", 0.6667, 1.0, 0.1102], ["Si", 0.8333, 0.3333, 0.1102], ["Si", 0.0, 0.6667, 0.1102], ["Si", 0.0, 0.1667, 0.1102], ["C", 0.1667, 0.6667, 0.1239], ["C", 0.3333, 0.0, 0.1239], ["C", 0.1667, 0.1667, 0.1239], ["C", 0.3333, 0.5, 0.1239], ["C", 0.5, 0.8333, 0.1239], ["C", 0.5, 0.3333, 0.1239], ["C", 0.6667, 0.6667, 0.1239], ["C", 0.8333, 0.0, 0.1239], ["C", 0.6667, 0.1667, 0.1239], ["C", 0.8333, 0.5, 0.1239], ["C", 0.0, 0.8333, 0.1239], ["C", 0.0, 0.3333, 0.1239], ["Si", 0.1667, 0.6667, 0.1652], ["Si", 0.3333, 0.0, 0.1652], ["Si", 0.1667, 0.1667, 0.1652], ["Si", 0.3333, 0.5, 0.1652], ["Si", 0.5, 0.8333, 0.1652], ["Si", 0.5, 0.3333, 0.1652], ["Si", 0.6667, 0.6667, 0.1652], ["Si", 0.8333, 0.0, 0.1652], ["Si", 0.6667, 0.1667, 0.1652], ["Si", 0.8333, 0.5, 0.1652], ["Si", 0.0, 0.8333, 0.1652], ["Si", 0.0, 0.3333, 0.1652], ["C", 1.0, 0.5, 0.1789], ["C", 0.1667, 0.8333, 0.1789], ["C", 0.0, 0.0, 0.1789], ["C", 0.1667, 0.3333, 0.1789], ["C", 0.3333, 0.6667, 0.1789], ["C", 0.3333, 0.1667, 0.1789], ["C", 0.5, 0.5, 0.1789], ["C", 0.6667, 0.8333, 0.1789], ["C", 0.5, 1.0, 0.1789], ["C", 0.6667, 0.3333, 0.1789], ["C", 0.8333, 0.6667, 0.1789], ["C", 0.8333, 0.1667, 0.1789], ["Si", 1.0, 0.5, 0.2203], ["Si", 0.1667, 0.8333, 0.2203], ["Si", 0.0, 0.0, 0.2203], ["Si", 0.1667, 0.3333, 0.2203], ["Si", 0.3333, 0.6667, 0.2203], ["Si", 0.3333, 0.1667, 0.2203], ["Si", 0.5, 0.5, 0.2203], ["Si", 0.6667, 0.8333, 0.2203], ["Si", 0.5, 1.0, 0.2203], ["Si", 0.6667, 0.3333, 0.2203], ["Si", 0.8333, 0.6667, 0.2203], ["Si", 0.8333, 0.1667, 0.2203], ["C", 0.1667, 0.6667, 0.2341], ["C", 0.3333, 0.0, 0.2341], ["C", 0.1667, 0.1667, 0.2341], ["C", 0.3333, 0.5, 0.2341], ["C", 0.5, 0.8333, 0.2341], ["C", 0.5, 0.3333, 0.2341], ["C", 0.6667, 0.6667, 0.2341], ["C", 0.8333, 0.0, 0.2341], ["C", 0.6667, 0.1667, 0.2341], ["C", 0.8333, 0.5, 0.2341], ["C", 0.0, 0.8333, 0.2341], ["C", 0.0, 0.3333, 0.2341], ["H", 0.1667, 0.6667, 0.2575], ["H", 0.3333, 0.0, 0.2575], ["H", 0.1667, 0.1667, 0.2575], ["H", 0.3333, 0.5, 0.2575], ["H", 0.5, 0.8333, 0.2575], ["H", 0.5, 0.3333, 0.2575], ["H", 0.6667, 0.6667, 0.2575], ["H", 0.8333, 0.0, 0.2575], ["H", 0.6667, 0.1667, 0.2575], ["H", 0.8333, 0.5, 0.2575], ["H", 0.0, 0.8333, 0.2575], ["H", 0.0, 0.3333, 0.2575], ["O", 0.9802, 0.1978, 0.9116], ["Dy", 0.181, 0.4697, 0.6655], ["O", 0.3279, 0.6636, 0.6362], ["O", 0.1787, 0.8534, 0.9639], ["O", 0.4955, 0.511, 0.6355], ["O", 0.6522, 0.7754, 0.8437], ["Dy", 0.3656, 0.1229, 0.7374], ["Dy", 0.1166, 0.4583, 0.7908], ["O", 0.0301, 0.2844, 0.6946], ["O", 0.5588, 0.8636, 0.9096], ["O", 0.0549, 0.2378, 0.7735], ["O", 0.3887, 0.6595, 0.7827], ["O", 0.9176, 0.9261, 0.6929], ["O", 0.9315, 0.927, 0.8001], ["O", 0.8853, 0.8757, 0.9036], ["La", 0.1046, 0.6934, 0.7364], ["O", 0.4087, 0.3791, 0.7449], ["La", 0.891, 0.3623, 0.9335], ["O", 0.0008, 0.4629, 0.8654], ["Dy", 0.9014, 0.0928, 0.6666], ["O", 0.5074, 0.485, 0.9631], ["Dy", 0.1484, 0.7109, 0.8617], ["O", 0.3337, 0.3013, 0.9029], ["O", 0.0035, 0.0104, 0.6346], ["O", 0.2577, 0.1618, 0.6961], ["O", 0.9004, 0.71, 0.7507], ["O", 0.6577, 0.8138, 0.9636], ["Dy", 0.1776, 0.2692, 0.7272], ["O", 0.1334, 0.0978, 0.8483], ["O", 0.8292, 0.6602, 0.964], ["O", 0.0125, 0.4979, 0.6367], ["La", 0.5567, 0.9526, 0.7281], ["Dy", 0.6795, 0.5005, 0.7386], ["O", 0.3302, 0.1723, 0.9633], ["O", 0.1313, 0.0569, 0.7486], ["La", 0.0761, 0.2851, 0.8653], ["O", 0.3466, 0.464, 0.692], ["Dy", 0.1265, 0.9709, 0.668], ["O", 0.8137, 0.1762, 0.6344], ["O", 0.0126, 0.5265, 0.965], ["O", 0.8503, 0.0882, 0.8486], ["Dy", 0.4504, 0.6003, 0.8227], ["Dy", 0.1646, 0.1991, 0.9371], ["O", 0.6133, 0.246, 0.7459], ["La", 0.3456, 0.8766, 0.7996], ["Dy", 0.3303, 0.8333, 0.6658], ["O", 0.8593, 0.315, 0.7915], ["Dy", 0.9026, 0.6963, 0.7985], ["O", 0.3327, 0.9031, 0.7484], ["O", 0.6375, 0.4827, 0.6893], ["O", 0.4428, 0.0418, 0.6924], ["O", 0.1483, 0.7667, 0.9058], ["Dy", 0.9906, 0.7912, 0.9347], ["O", 0.3448, 0.6907, 0.9624], ["Dy", 0.521, 0.2948, 0.9332], ["O", 0.8774, 0.4871, 0.7174], ["La", 0.569, 0.9333, 0.8601], ["O", 0.3183, 0.9366, 0.8484], ["La", 0.8754, 0.558, 0.6679], ["La", 0.6157, 0.6941, 0.6733], ["O", 0.9367, 0.7079, 0.8475], ["O", 0.1755, 0.3616, 0.9635], ["O", 0.7355, 0.1065, 0.6949], ["O", 0.8241, 0.6861, 0.6362], ["O", 0.2362, 0.3898, 0.8218], ["O", 0.7276, 0.4174, 0.9067], ["O", 0.6623, 0.3475, 0.6365], ["Dy", 0.8971, 0.8999, 0.855], ["O", 0.1546, 0.4913, 0.7422], ["O", 0.1166, 0.7666, 0.6886], ["O", 0.6966, 0.4991, 0.7915], ["O", 0.6877, 0.3307, 0.9648], ["O", 0.3639, 0.1216, 0.7893], ["Dy", 0.7942, 0.9826, 0.9319], ["O", 0.4214, 0.7477, 0.6994], ["Dy", 0.8864, 0.902, 0.7407], ["La", 0.7768, 0.4547, 0.8607], ["O", 0.1684, 0.84, 0.6344], ["O", 0.8317, 0.1591, 0.9639], ["O", 0.0962, 0.6678, 0.7937], ["O", 0.1617, 0.3169, 0.6352], ["O", 0.3253, 0.1534, 0.6358], ["Dy", 0.625, 0.1583, 0.6615], ["O", 0.5107, 0.0175, 0.9652], ["O", 0.6776, 0.8586, 0.6365], ["O", 0.3518, 0.7044, 0.8452], ["O", 0.6448, 0.7052, 0.7292], ["Dy", 0.6089, 0.2582, 0.7964], ["O", 0.5964, 0.0345, 0.8079], ["O", 0.4879, 0.9867, 0.6336], ["O", 0.9935, 0.9934, 0.9613], ["Dy", 0.3532, 0.1427, 0.8668], ["La", 0.8689, 0.2843, 0.7351], ["Dy", 0.1631, 0.1341, 0.7975], ["O", 0.7741, 0.024, 0.7528], ["Dy", 0.4099, 0.5885, 0.7373], ["O", 0.4417, 0.0951, 0.9058], ["La", 0.472, 0.6309, 0.9335], ["Dy", 0.3615, 0.896, 0.9325], ["O", 0.5572, 0.2786, 0.8436], ["Dy", 0.4242, 0.3341, 0.6677], ["Dy", 0.8229, 0.0891, 0.7992]]}, "structure_after_r2scan": {"lattice_angstrom": [[9.228, 5.328, 0.0], [-9.228, 5.328, 0.0], [0.0, 0.0, 45.716]], "sites_fractional": [["Si", 0.0009, 0.4977, 0.6003], ["Si", 0.1651, 0.8318, 0.5987], ["Si", 0.0, 0.001, 0.5991], ["Si", 0.1683, 0.3276, 0.5993], ["Si", 0.3298, 0.6598, 0.6004], ["Si", 0.3317, 0.1596, 0.5997], ["Si", 0.4985, 0.4994, 0.5997], ["Si", 0.667, 0.8356, 0.601], ["Si", 0.4942, 0.9924, 0.5982], ["Si", 0.6642, 0.3338, 0.5997], ["Si", 0.8317, 0.6709, 0.6003], ["Si", 0.8278, 0.1674, 0.5997], ["C", 0.1657, 0.6642, 0.5862], ["C", 0.3315, 0.9962, 0.5848], ["C", 0.1673, 0.1635, 0.5853], ["C", 0.3316, 0.4969, 0.5858], ["C", 0.4978, 0.8278, 0.5863], ["C", 0.4976, 0.3317, 0.5863], ["C", 0.665, 0.6676, 0.5865], ["C", 0.8322, 0.0014, 0.5864], ["C", 0.6616, 0.1649, 0.5858], ["C", 0.8338, 0.5013, 0.5872], ["C", 0.9987, 0.8335, 0.5858], ["C", 0.9997, 0.3308, 0.5866], ["Si", 0.1666, 0.666, 0.5447], ["Si", 0.333, 0.9995, 0.544], ["Si", 0.1669, 0.1661, 0.5443], ["Si", 0.333, 0.4996, 0.5445], ["Si", 0.4995, 0.8316, 0.5447], ["Si", 0.4993, 0.3328, 0.5447], ["Si", 0.6663, 0.6671, 0.5448], ["Si", 0.833, 0.0001, 0.5448], ["Si", 0.6655, 0.1663, 0.5444], ["Si", 0.8336, 0.5005, 0.545], ["Si", 0.9996, 0.8333, 0.5445], ["Si", 0.0, 0.3327, 0.5448], ["C", 0.1667, 0.5, 0.5307], ["C", 0.3333, 0.8333, 0.5307], ["C", 0.1667, 1.0, 0.5307], ["C", 0.3333, 0.3333, 0.5307], ["C", 0.5, 0.6667, 0.5307], ["C", 0.5, 0.1667, 0.5307], ["C", 0.6667, 0.5, 0.5307], ["C", 0.8333, 0.8333, 0.5307], ["C", 0.6667, 1.0, 0.5307], ["C", 0.8333, 0.3333, 0.5307], ["C", 0.0, 0.6667, 0.5307], ["C", 0.0, 0.1667, 0.5307], ["Si", 0.1667, 0.5, 0.4893], ["Si", 0.3333, 0.8333, 0.4893], ["Si", 0.1667, 1.0, 0.4893], ["Si", 0.3333, 0.3333, 0.4893], ["Si", 0.5, 0.6667, 0.4893], ["Si", 0.5, 0.1667, 0.4893], ["Si", 0.6667, 0.5, 0.4893], ["Si", 0.8333, 0.8333, 0.4893], ["Si", 0.6667, 1.0, 0.4893], ["Si", 0.8333, 0.3333, 0.4893], ["Si", 0.0, 0.6667, 0.4893], ["Si", 0.0, 0.1667, 0.4893], ["C", 0.1667, 0.6667, 0.4755], ["C", 0.3333, 0.0, 0.4755], ["C", 0.1667, 0.1667, 0.4755], ["C", 0.3333, 0.5, 0.4755], ["C", 0.5, 0.8333, 0.4755], ["C", 0.5, 0.3333, 0.4755], ["C", 0.6667, 0.6667, 0.4755], ["C", 0.8333, 0.0, 0.4755], ["C", 0.6667, 0.1667, 0.4755], ["C", 0.8333, 0.5, 0.4755], ["C", 0.0, 0.8333, 0.4755], ["C", 0.0, 0.3333, 0.4755], ["Si", 0.1667, 0.6667, 0.4342], ["Si", 0.3333, 0.0, 0.4342], ["Si", 0.1667, 0.1667, 0.4342], ["Si", 0.3333, 0.5, 0.4342], ["Si", 0.5, 0.8333, 0.4342], ["Si", 0.5, 0.3333, 0.4342], ["Si", 0.6667, 0.6667, 0.4342], ["Si", 0.8333, 0.0, 0.4342], ["Si", 0.6667, 0.1667, 0.4342], ["Si", 0.8333, 0.5, 0.4342], ["Si", 0.0, 0.8333, 0.4342], ["Si", 0.0, 0.3333, 0.4342], ["C", 1.0, 0.5, 0.4206], ["C", 0.1667, 0.8333, 0.4206], ["C", 0.0, 0.0, 0.4206], ["C", 0.1667, 0.3333, 0.4206], ["C", 0.3333, 0.6667, 0.4206], ["C", 0.3333, 0.1667, 0.4206], ["C", 0.5, 0.5, 0.4206], ["C", 0.6667, 0.8333, 0.4206], ["C", 0.5, 1.0, 0.4206], ["C", 0.6667, 0.3333, 0.4206], ["C", 0.8333, 0.6667, 0.4206], ["C", 0.8333, 0.1667, 0.4206], ["Si", 1.0, 0.5, 0.3791], ["Si", 0.1667, 0.8333, 0.3791], ["Si", 0.0, 0.0, 0.3791], ["Si", 0.1667, 0.3333, 0.3791], ["Si", 0.3333, 0.6667, 0.3791], ["Si", 0.3333, 0.1667, 0.3791], ["Si", 0.5, 0.5, 0.3791], ["Si", 0.6667, 0.8333, 0.3791], ["Si", 0.5, 1.0, 0.3791], ["Si", 0.6667, 0.3333, 0.3791], ["Si", 0.8333, 0.6667, 0.3791], ["Si", 0.8333, 0.1667, 0.3791], ["C", 0.1667, 0.6667, 0.3653], ["C", 0.3333, 0.0, 0.3653], ["C", 0.1667, 0.1667, 0.3653], ["C", 0.3333, 0.5, 0.3653], ["C", 0.5, 0.8333, 0.3653], ["C", 0.5, 0.3333, 0.3653], ["C", 0.6667, 0.6667, 0.3653], ["C", 0.8333, 0.0, 0.3653], ["C", 0.6667, 0.1667, 0.3653], ["C", 0.8333, 0.5, 0.3653], ["C", 0.0, 0.8333, 0.3653], ["C", 0.0, 0.3333, 0.3653], ["H", 0.1667, 0.6667, 0.3419], ["H", 0.3333, 0.0, 0.3419], ["H", 0.1667, 0.1667, 0.3419], ["H", 0.3333, 0.5, 0.3419], ["H", 0.5, 0.8333, 0.3419], ["H", 0.5, 0.3333, 0.3419], ["H", 0.6667, 0.6667, 0.3419], ["H", 0.8333, 0.0, 0.3419], ["H", 0.6667, 0.1667, 0.3419], ["H", 0.8333, 0.5, 0.3419], ["H", 0.0, 0.8333, 0.3419], ["H", 0.0, 0.3333, 0.3419], ["Si", 0.0029, 0.5112, 0.0004], ["Si", 0.1727, 0.8371, 0.9998], ["Si", 0.0017, 0.9994, 0.9985], ["Si", 0.1646, 0.3399, 0.9996], ["Si", 0.3408, 0.6678, 0.9984], ["Si", 0.3358, 0.1677, 0.0004], ["Si", 0.4967, 0.4936, 0.0005], ["Si", 0.6687, 0.8331, 0.0009], ["Si", 0.5013, 0.0042, 0.999], ["Si", 0.6722, 0.3343, 0.9996], ["Si", 0.8262, 0.6622, 0.9992], ["Si", 0.8321, 0.1653, 0.0001], ["C", 0.1744, 0.6712, 0.0132], ["C", 0.3353, 0.0021, 0.014], ["C", 0.1666, 0.169, 0.0122], ["C", 0.3336, 0.5005, 0.0136], ["C", 0.5027, 0.8369, 0.0128], ["C", 0.503, 0.3319, 0.0139], ["C", 0.6632, 0.6642, 0.014], ["C", 0.8368, 0.0005, 0.0133], ["C", 0.6674, 0.1661, 0.0137], ["C", 0.8335, 0.5024, 0.0141], ["C", 1.0, 0.8319, 0.012], ["C", 0.9975, 0.3371, 0.0131], ["Si", 0.1686, 0.6676, 0.0547], ["Si", 0.3339, 0.0003, 0.0551], ["Si", 0.1663, 0.1668, 0.0545], ["Si", 0.3332, 0.5004, 0.0549], ["Si", 0.5, 0.8339, 0.0546], ["Si", 0.5008, 0.3329, 0.055], ["Si", 0.6658, 0.6657, 0.0551], ["Si", 0.8342, 0.0001, 0.0549], ["Si", 0.6664, 0.1663, 0.0549], ["Si", 0.8329, 0.5002, 0.0551], ["Si", 0.9998, 0.8329, 0.0544], ["Si", 0.9991, 0.3341, 0.0547], ["C", 0.1667, 0.5, 0.0687], ["C", 0.3333, 0.8333, 0.0687], ["C", 0.1667, 1.0, 0.0687], ["C", 0.3333, 0.3333, 0.0687], ["C", 0.5, 0.6667, 0.0687], ["C", 0.5, 0.1667, 0.0687], ["C", 0.6667, 0.5, 0.0687], ["C", 0.8333, 0.8333, 0.0687], ["C", 0.6667, 1.0, 0.0687], ["C", 0.8333, 0.3333, 0.0687], ["C", 0.0, 0.6667, 0.0687], ["C", 0.0, 0.1667, 0.0687], ["Si", 0.1667, 0.5, 0.1102], ["Si", 0.3333, 0.8333, 0.1102], ["Si", 0.1667, 1.0, 0.1102], ["Si", 0.3333, 0.3333, 0.1102], ["Si", 0.5, 0.6667, 0.1102], ["Si", 0.5, 0.1667, 0.1102], ["Si", 0.6667, 0.5, 0.1102], ["Si", 0.8333, 0.8333, 0.1102], ["Si", 0.6667, 1.0, 0.1102], ["Si", 0.8333, 0.3333, 0.1102], ["Si", 0.0, 0.6667, 0.1102], ["Si", 0.0, 0.1667, 0.1102], ["C", 0.1667, 0.6667, 0.1239], ["C", 0.3333, 0.0, 0.1239], ["C", 0.1667, 0.1667, 0.1239], ["C", 0.3333, 0.5, 0.1239], ["C", 0.5, 0.8333, 0.1239], ["C", 0.5, 0.3333, 0.1239], ["C", 0.6667, 0.6667, 0.1239], ["C", 0.8333, 0.0, 0.1239], ["C", 0.6667, 0.1667, 0.1239], ["C", 0.8333, 0.5, 0.1239], ["C", 0.0, 0.8333, 0.1239], ["C", 0.0, 0.3333, 0.1239], ["Si", 0.1667, 0.6667, 0.1652], ["Si", 0.3333, 0.0, 0.1652], ["Si", 0.1667, 0.1667, 0.1652], ["Si", 0.3333, 0.5, 0.1652], ["Si", 0.5, 0.8333, 0.1652], ["Si", 0.5, 0.3333, 0.1652], ["Si", 0.6667, 0.6667, 0.1652], ["Si", 0.8333, 0.0, 0.1652], ["Si", 0.6667, 0.1667, 0.1652], ["Si", 0.8333, 0.5, 0.1652], ["Si", 0.0, 0.8333, 0.1652], ["Si", 0.0, 0.3333, 0.1652], ["C", 1.0, 0.5, 0.1789], ["C", 0.1667, 0.8333, 0.1789], ["C", 0.0, 0.0, 0.1789], ["C", 0.1667, 0.3333, 0.1789], ["C", 0.3333, 0.6667, 0.1789], ["C", 0.3333, 0.1667, 0.1789], ["C", 0.5, 0.5, 0.1789], ["C", 0.6667, 0.8333, 0.1789], ["C", 0.5, 1.0, 0.1789], ["C", 0.6667, 0.3333, 0.1789], ["C", 0.8333, 0.6667, 0.1789], ["C", 0.8333, 0.1667, 0.1789], ["Si", 1.0, 0.5, 0.2203], ["Si", 0.1667, 0.8333, 0.2203], ["Si", 0.0, 0.0, 0.2203], ["Si", 0.1667, 0.3333, 0.2203], ["Si", 0.3333, 0.6667, 0.2203], ["Si", 0.3333, 0.1667, 0.2203], ["Si", 0.5, 0.5, 0.2203], ["Si", 0.6667, 0.8333, 0.2203], ["Si", 0.5, 1.0, 0.2203], ["Si", 0.6667, 0.3333, 0.2203], ["Si", 0.8333, 0.6667, 0.2203], ["Si", 0.8333, 0.1667, 0.2203], ["C", 0.1667, 0.6667, 0.2341], ["C", 0.3333, 0.0, 0.2341], ["C", 0.1667, 0.1667, 0.2341], ["C", 0.3333, 0.5, 0.2341], ["C", 0.5, 0.8333, 0.2341], ["C", 0.5, 0.3333, 0.2341], ["C", 0.6667, 0.6667, 0.2341], ["C", 0.8333, 0.0, 0.2341], ["C", 0.6667, 0.1667, 0.2341], ["C", 0.8333, 0.5, 0.2341], ["C", 0.0, 0.8333, 0.2341], ["C", 0.0, 0.3333, 0.2341], ["H", 0.1667, 0.6667, 0.2575], ["H", 0.3333, 0.0, 0.2575], ["H", 0.1667, 0.1667, 0.2575], ["H", 0.3333, 0.5, 0.2575], ["H", 0.5, 0.8333, 0.2575], ["H", 0.5, 0.3333, 0.2575], ["H", 0.6667, 0.6667, 0.2575], ["H", 0.8333, 0.0, 0.2575], ["H", 0.6667, 0.1667, 0.2575], ["H", 0.8333, 0.5, 0.2575], ["H", 0.0, 0.8333, 0.2575], ["H", 0.0, 0.3333, 0.2575], ["O", 0.9978, 0.1939, 0.9122], ["Dy", 0.1474, 0.44, 0.6661], ["O", 0.3194, 0.6449, 0.6368], ["O", 0.1851, 0.8469, 0.9637], ["O", 0.4963, 0.5007, 0.6357], ["O", 0.6338, 0.7423, 0.8492], ["Dy", 0.3409, 0.0842, 0.7355], ["Dy", 0.0964, 0.4198, 0.7925], ["O", 0.0036, 0.2405, 0.6941], ["O", 0.5802, 0.859, 0.9111], ["O", 0.0521, 0.1979, 0.7812], ["O", 0.3653, 0.6271, 0.7828], ["O", 0.8773, 0.8718, 0.6913], ["O", 0.9015, 0.8727, 0.8014], ["O", 0.8654, 0.839, 0.906], ["La", 0.0803, 0.6519, 0.736], ["O", 0.3853, 0.34, 0.7436], ["La", 0.9126, 0.3612, 0.9348], ["O", 0.9829, 0.429, 0.8608], ["Dy", 0.8632, 0.0488, 0.6657], ["O", 0.4853, 0.4759, 0.9648], ["Dy", 0.1193, 0.6748, 0.8615], ["O", 0.3467, 0.2388, 0.9036], ["O", 0.0026, 0.0082, 0.6351], ["O", 0.2274, 0.1273, 0.6957], ["O", 0.8721, 0.6614, 0.7513], ["O", 0.6797, 0.8307, 0.965], ["Dy", 0.1508, 0.2301, 0.7281], ["O", 0.1067, 0.067, 0.8485], ["O", 0.8096, 0.657, 0.9633], ["O", 0.0059, 0.4917, 0.6366], ["La", 0.5361, 0.9213, 0.7292], ["Dy", 0.6525, 0.4573, 0.7375], ["O", 0.3371, 0.1672, 0.9645], ["O", 0.1008, 0.0102, 0.7479], ["La", 0.0525, 0.247, 0.8629], ["O", 0.3096, 0.4331, 0.694], ["Dy", 0.0971, 0.9344, 0.6681], ["O", 0.8099, 0.1707, 0.6356], ["O", 0.0072, 0.541, 0.9651], ["O", 0.8222, 0.0493, 0.8495], ["Dy", 0.4338, 0.5932, 0.8249], ["Dy", 0.1878, 0.2055, 0.9383], ["O", 0.5914, 0.2058, 0.7447], ["La", 0.321, 0.8379, 0.7994], ["Dy", 0.3179, 0.8115, 0.6654], ["O", 0.8393, 0.2687, 0.7903], ["Dy", 0.8768, 0.6464, 0.7993], ["O", 0.3049, 0.8624, 0.7478], ["O", 0.605, 0.4432, 0.6892], ["O", 0.4193, 0.0136, 0.6932], ["O", 0.127, 0.7149, 0.9074], ["Dy", 0.9923, 0.7741, 0.9366], ["O", 0.3656, 0.6747, 0.962], ["Dy", 0.5108, 0.1979, 0.9327], ["O", 0.8524, 0.4485, 0.7152], ["La", 0.5676, 0.9298, 0.8632], ["O", 0.2192, 0.8861, 0.8399], ["La", 0.851, 0.5329, 0.6665], ["La", 0.6005, 0.6717, 0.6731], ["O", 0.8974, 0.6556, 0.8494], ["O", 0.1552, 0.3492, 0.964], ["O", 0.7054, 0.0718, 0.6942], ["O", 0.8297, 0.6851, 0.6363], ["O", 0.2292, 0.3988, 0.8292], ["O", 0.714, 0.3166, 0.9045], ["O", 0.6642, 0.3374, 0.6359], ["Dy", 0.8707, 0.854, 0.8562], ["O", 0.1244, 0.4425, 0.7439], ["O", 0.0986, 0.7307, 0.6882], ["O", 0.676, 0.4474, 0.7934], ["O", 0.6851, 0.3297, 0.9641], ["O", 0.3471, 0.084, 0.7873], ["Dy", 0.8148, 0.9902, 0.9319], ["O", 0.411, 0.7223, 0.6998], ["Dy", 0.8581, 0.852, 0.7392], ["La", 0.7514, 0.3937, 0.8594], ["O", 0.1674, 0.8341, 0.6344], ["O", 0.8286, 0.1554, 0.964], ["O", 0.0703, 0.6235, 0.7929], ["O", 0.18, 0.319, 0.6353], ["O", 0.3301, 0.1442, 0.6354], ["Dy", 0.6023, 0.146, 0.6628], ["O", 0.4938, 0.0119, 0.9627], ["O", 0.6751, 0.8487, 0.6373], ["O", 0.3485, 0.7158, 0.8464], ["O", 0.6218, 0.6632, 0.7303], ["Dy", 0.589, 0.2091, 0.7946], ["O", 0.5773, 0.9863, 0.8046], ["O", 0.4824, 0.9749, 0.6342], ["O", 0.0038, 0.9962, 0.9609], ["Dy", 0.3264, 0.0907, 0.8657], ["La", 0.8467, 0.249, 0.7334], ["Dy", 0.1332, 0.0609, 0.7977], ["O", 0.7681, 0.9935, 0.7515], ["Dy", 0.3873, 0.5508, 0.7372], ["O", 0.4152, 0.0071, 0.9], ["La", 0.5667, 0.6479, 0.9328], ["Dy", 0.3458, 0.8321, 0.9334], ["O", 0.5399, 0.1917, 0.8439], ["Dy", 0.3857, 0.3137, 0.6669], ["Dy", 0.8062, 0.047, 0.7984]]}, "definitions": "The barrier for holes is the channel's valence edge less the insulator's, and that for electrons is the insulator's conduction edge less the channel's. By our own rule, the glass's valence edge passes over one filled level for every 20 anions, which in oxides usually puts it 0.2 to 0.7 eV under the highest, and with nitrogen can put it further. Its conduction edge passes over up to as many empty levels that are spread over fewer than ten atoms.", "notes_on_the_results": {"caveats": ["Half or more of this design's stacks partly crystallised, so its mean barriers aren't those of a wholly amorphous insulator."]}, "run_times": ["r²SCAN and HSE06 on the channel's crystal in our DFT code (8 atoms): 8 s on 16 vCPUs (Intel Xeon).", "melt, quench and vibrations of the glass with PET-MAD, 6 runs (100 atoms): 828 to 2,396 s each on 4 vCPUs (AMD EPYC, Intel Xeon).", "r²SCAN relaxation of the glass in our DFT code, 6 runs (100 atoms): 415 to 586 s each on 16 vCPUs (AMD EPYC, Intel Xeon).", "levels of the glass in our DFT code, once with HSE06 and twice with dielectric-dependent PBE0, 6 runs (100 atoms): 268 to 704 s each on 16 vCPUs (AMD EPYC, Intel Xeon).", "melt and quench of the insulator on the channel with PET-MAD, 10 runs (270 atoms): 791 to 1,910 s each on 16 vCPUs (AMD EPYC, Intel Xeon).", "r²SCAN relaxation of the stack in our DFT code, 10 runs (366 atoms): 298 to 486 s each on 16 vCPUs (AMD EPYC, Intel Xeon)."]}